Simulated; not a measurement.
{"what": "The passage of one Au atom through monolayer 1H-MoSe₂ with O in place of one Se of the upper face.", "series": ["Metals through monolayer 1H-MoSe₂ with O in place of one Se of the upper face (the metal changes)", "Au through openings in monolayer 1H-MoSe₂ (the opening changes)", "Au through sheets with O in place of one chalcogen of the upper face (the sheet changes)"], "method": "Plane-wave PAW DFT in our DFT code, with a smooth cutoff about 540 eV, Gaussian smearing of 0.01 eV, a dipole correction and a search for lower electronic states at each minimum and top. Structures, and every value that names no other method, are from r²SCAN+rVV10 on Γ alone, at its own lattice constant. The values of HSE06+rVV10, rev-vdW-DF2, RPBE are single points at those structures, and not their own minima or saddles. HSE06's rVV10 has our DFT code's own fitted damping. RPBE has no dispersion. Each value under energies includes the change that r²SCAN+rVV10 gave on a Γ-centred 3×3 k-mesh. The periodic cell is neutral, with one guest, and the sheet free-standing, with no substrate, metal film or field. Energies are static, with no zero-point or thermal terms, and with collinear spin and no spin–orbit coupling.", "search": "The learned potential PET-MAD-S 1.6 proposed the structures: it dropped the atom on up to ten spots of each face (or of one, where they're alike) and put it at 16 random places in the sheet, all within 2.5 Å of the defect's middle, and relaxed 14 ways through, of which 2 had their minima relaxed in DFT. The minima and tops given here were then relaxed in r²SCAN+rVV10, with every atom free and the cell fixed, the tops by a climbing elastic band. The atom was also dropped into the widest channel in r²SCAN+rVV10 itself. The path is the lowest over all those hops, which may be joined through copies by symmetry. Hops that looked far lower than the highest weren't climbed. No path was tried on which the atom stays behind in place of one of the sheet's, so a lower route may exist. The landings and the path were chosen on the coarser k-mesh. In choosing the deepest minimum, two more within 0.15 eV of the lowest were also compared on the finer one.", "lab_check": "The barriers are unchecked, as we found no measured one for a metal's passage through a known opening. Against related measurements, mostly on supported sheets or bulk crystals, r²SCAN+rVV10 missed two of our marks. Taking a top under the free atom's energy plus 0.3 eV as passable, it gave 4 of 5 reported outcomes (3 of them inferred with DFT's help), but not the only one that was blocked, Au at bilayer silica. For K on graphene it gave a binding 46% (0.46 eV) stronger, and a height just over 7% lower, than those on graphite, against marks of 25% and 7%. It met our marks on 6 bond lengths in graphene's holes (1.2% off on average; 4 are EXAFS fits of N-doped carbon powders) and on adatoms' sites and magnetism (5 of 6 right, but not Co's site).", "known_errors": "The search can miss a lower path or minimum. A second one, with other random starts and twice the effort, moved 5 of 58 random cases' barriers by over 0.1 eV: one down by 0.4 eV (53%), and four up by 8 to 14%. Another learned potential led DFT to a barrier over 0.1 eV lower in 2 of 27 (by 4 to 5%), and to such a deeper minimum in 1 of 28 (by 7% of its binding). Cells about twice as large moved 10 barriers by 0.05 eV on average (1.5% of their mean, but 45% of the smallest), and their binding energies by up to 7%, though the cases that depend most on the k-mesh weren't among them. In 4 cases VASP, on the same structures, differed by up to 0.02 eV in the barrier (at most 8%) and up to 0.13 eV in the binding energy (29% of that one).", "definitions": "A minimum counts if the guest has pulled none of the sheet's atoms from its place and lies within 3.3 Å of the defect's axis, or else only where no other was found. A landing is the lowest such one that an atom dropped from that side relaxed into, which can lie within the sheet, or at which the proposed paths stopped at over 2.2 Å from the middle on that side, if the way from there has the same top. A barrier is the path's top over that landing, so it leaves out the energy to get away again afterwards. The binding energy is the free atom's and the empty sheet's, less that of the deepest minimum that counts, which needn't lie on the path. A height is over the sheet's middle plane, as that lies about the atom. The solid metal is fcc Au.", "empty_sheet": {"cell": "Mo27Se53O1", "unstrained_lattice_constant_A": 3.304, "faces_are_alike": false, "widest_straight_channel_radius_to_the_nuclei_A": 1.83, "cell_moment_muB": {"r²SCAN+rVV10": 0.0, "HSE06+rVV10": 0.0, "rev-vdW-DF2": 0.0, "RPBE": 0.0}, "highest_filled_and_lowest_empty_level_from_the_upper_vacuum_eV": {"r²SCAN+rVV10": [-5.63, -4.09], "HSE06+rVV10": [-5.86, -3.95]}, "about": "This is the lowest form that was found from starts near the plain cut. One whose atoms have hopped to other sites could be lower.", "largest_move_as_the_opening_relaxed_A": 0.25}, "free_atom_moment_muB": {"r²SCAN+rVV10": 1.0, "HSE06+rVV10": 1.0, "rev-vdW-DF2": 1.0, "RPBE": 1.0}, "energies": {"barrier_from_above_eV": {"r²SCAN+rVV10": 3.47, "HSE06+rVV10": 3.07, "rev-vdW-DF2": 3.64, "RPBE": 4.17}, "barrier_from_below_eV": {"r²SCAN+rVV10": 3.46, "HSE06+rVV10": 3.08, "rev-vdW-DF2": 3.66, "RPBE": 4.2}, "binding_energy_eV": {"r²SCAN+rVV10": 1.02, "HSE06+rVV10": 0.85, "rev-vdW-DF2": 0.9, "RPBE": 0.27}, "top_over_the_free_atom_eV": {"r²SCAN+rVV10": 2.45, "HSE06+rVV10": 2.22, "rev-vdW-DF2": 2.74, "RPBE": 3.9}, "deepest_minimum_over_the_solid_metal_eV": {"r²SCAN+rVV10": 2.8}, "top_over_the_solid_metal_eV": {"r²SCAN+rVV10": 6.26}, "deepest_minimum_over_an_adatom_on_the_perfect_sheet_eV": {"r²SCAN+rVV10": 0.02, "HSE06+rVV10": 0.03, "rev-vdW-DF2": 0.04, "RPBE": 0.05}, "top_over_an_adatom_on_the_perfect_sheet_eV": {"r²SCAN+rVV10": 3.48, "HSE06+rVV10": 3.1, "rev-vdW-DF2": 3.68, "RPBE": 4.22}}, "agreement": {"barrier_from_above": "The 4 functionals span 1.10 eV (32% of r²SCAN+rVV10's value), and agree on the sign.", "binding_energy": "The 4 functionals span 0.75 eV (74% of r²SCAN+rVV10's value), and agree on the sign.", "top_over_the_free_atom": "The 4 functionals span 1.68 eV (69% of r²SCAN+rVV10's value), and agree on the sign."}, "rates": {"about": "log₁₀ of the passages a second of an atom at the upper landing, by Arrhenius's law with an assumed, and not calculated, attempt frequency of 10¹³ per second. It leaves out getting away on the far side, and the atom's leaving by easier ways.", "at_100_C": {"r²SCAN+rVV10": -33.9, "HSE06+rVV10": -28.5, "rev-vdW-DF2": -36.2, "RPBE": -43.3, "spread_in_decades": 14.9}, "at_400_C": {"r²SCAN+rVV10": -13.0, "HSE06+rVV10": -10.0, "rev-vdW-DF2": -14.3, "RPBE": -18.2, "spread_in_decades": 8.2}}, "landing_from_above": {"height_A": 3.59, "nearest_neighbours_A": {"Se": [2.66, 2.7]}, "guest_hirshfeld_moment_muB": 0.54, "guest_bader_charge_e": -0.04, "largest_move_of_a_sheet_atom_A": 0.02, "cell_moment_muB": {"r²SCAN+rVV10": 1.0, "HSE06+rVV10": 1.0, "rev-vdW-DF2": 1.0, "RPBE": 1.0}, "highest_filled_and_lowest_empty_level_from_the_upper_vacuum_eV": {"r²SCAN+rVV10": [-5.17, -4.59], "HSE06+rVV10": [-5.2, -4.32]}}, "landing_from_below": {"height_A": -3.71, "nearest_neighbours_A": {"Se": [2.77, 2.8, 2.8]}, "guest_hirshfeld_moment_muB": 0.53, "guest_bader_charge_e": -0.06, "largest_move_of_a_sheet_atom_A": 0.03, "cell_moment_muB": {"r²SCAN+rVV10": 1.0, "HSE06+rVV10": 1.0, "rev-vdW-DF2": 1.0, "RPBE": 1.0}, "highest_filled_and_lowest_empty_level_from_the_upper_vacuum_eV": {"r²SCAN+rVV10": [-5.13, -4.6], "HSE06+rVV10": [-5.19, -4.38]}}, "top_of_the_path": {"height_A": -0.77, "nearest_neighbours_A": {"Se": [2.39, 2.69, 2.71], "Mo": [2.52, 2.77]}, "guest_hirshfeld_moment_muB": 0.03, "guest_bader_charge_e": -0.23, "sheet_bonds_opened": ["Mo–Se from 2.54 to 3.91 Å", "Mo–Se from 2.52 to 4.87 Å"], "sheet_bonds_made": ["Mo–Se from 4.05 to 2.65 Å", "Mo–Se from 4.08 to 2.62 Å"], "largest_move_of_a_sheet_atom_A": 1.54, "cell_moment_muB": {"r²SCAN+rVV10": 1.0, "HSE06+rVV10": 1.0, "rev-vdW-DF2": 1.0, "RPBE": 1.0}, "highest_filled_and_lowest_empty_level_from_the_upper_vacuum_eV": {"r²SCAN+rVV10": [-5.0, -4.56], "HSE06+rVV10": [-5.24, -4.45]}, "energy_of_bending_the_sheet_alone_eV": 5.96}, "path": {"about": "From above to below, in r²SCAN+rVV10, without the finer mesh. Energies count from the landing from above, and the images' include the smearing's entropy.", "steps": [{"minimum_eV": 0.0, "height_A": 3.59, "nearest_neighbours_A": {"Se": [2.66, 2.7]}}, {"hop": "not climbed, as it looked far lower than the highest"}, {"minimum_eV": -0.04, "height_A": 3.72, "nearest_neighbours_A": {"Se": [2.61]}}, {"hop": "climbed", "top_eV": 3.44, "images_height_A": [3.72, 4.03, 3.01, 1.75, 0.21, -0.77, -1.73, -3.07, -3.71], "images_eV": [-0.04, 0.04, 0.58, 2.92, 3.24, 3.44, 2.35, 0.64, 0.0], "images_cell_moment_muB": [1.0, 1.0, 1.0, 1.0, 1.0, 1.0, 1.0, 1.0, 1.0]}, {"minimum_eV": 0.0, "height_A": -3.71, "nearest_neighbours_A": {"Se": [2.77, 2.8, 2.8]}}], "crosses_this_far_from_the_axis_A": 2.7, "higher_paths_tops_eV": [3.72]}, "structures": {"about": "Cartesian positions in Å, from r²SCAN+rVV10, of the guest and of 24 of the sheet's atoms about its way.", "cell": [[14.866, 8.583, 0.0], [-14.866, 8.583, 0.0], [0.0, 0.0, 17.0]], "empty": ["Mo 3.28 -1.89 -0.03", "Mo 1.55 0.89 -0.09", "Se 3.20 0.01 1.62", "Se 3.30 0.01 -1.68", "Mo -1.55 0.89 -0.10", "O 0.00 0.00 0.93", "Se 0.00 0.00 -1.90", "Se -1.61 2.77 1.62", "Se -1.66 2.85 -1.68", "Mo 0.00 3.79 -0.03", "Se 1.61 2.77 1.62", "Se 1.66 2.85 -1.68", "Mo -1.63 -4.75 0.00", "Se 0.00 -5.70 1.67", "Se 0.00 -5.73 -1.65", "Mo -3.28 -1.90 -0.03", "Se -1.59 -2.78 1.62", "Se -1.64 -2.86 -1.68", "Mo 1.63 -4.75 0.00", "Mo 0.00 -1.78 -0.10", "Se 1.59 -2.78 1.62", "Se 1.64 -2.86 -1.68", "Se -3.20 0.01 1.62", "Se -3.30 0.01 -1.68"], "landing_from_above": ["Au -1.49 -0.90 3.53", "Mo 3.28 -1.89 -0.03", "Mo 1.55 0.89 -0.10", "Se 3.20 0.01 1.62", "Se 3.30 0.01 -1.69", "Mo -1.54 0.89 -0.10", "O 0.00 0.00 0.93", "Se 0.00 0.00 -1.91", "Se -1.61 2.77 1.62", "Se -1.66 2.85 -1.69", "Mo 0.00 3.79 -0.03", "Se 1.61 2.77 1.62", "Se 1.66 2.85 -1.69", "Mo -1.63 -4.76 -0.01", "Se 0.00 -5.71 1.67", "Se 0.00 -5.73 -1.65", "Mo -3.28 -1.89 -0.01", "Se -1.58 -2.76 1.64", "Se -1.64 -2.86 -1.68", "Mo 1.63 -4.75 0.00", "Mo 0.00 -1.78 -0.10", "Se 1.59 -2.78 1.62", "Se 1.64 -2.86 -1.69", "Se -3.19 0.01 1.64", "Se -3.30 0.01 -1.68"], "landing_from_below": ["Au -1.79 -1.06 -3.79", "Mo 3.28 -1.89 -0.03", "Mo 1.55 0.90 -0.08", "Se 3.21 0.01 1.63", "Se 3.30 0.02 -1.68", "Mo -1.54 0.89 -0.11", "O 0.00 0.00 0.91", "Se 0.01 0.01 -1.93", "Se -1.61 2.76 1.61", "Se -1.66 2.85 -1.70", "Mo 0.00 3.79 -0.03", "Se 1.61 2.77 1.63", "Se 1.67 2.85 -1.68", "Mo -1.64 -4.76 0.01", "Se 0.00 -5.71 1.68", "Se 0.00 -5.74 -1.65", "Mo -3.28 -1.89 -0.04", "Se -1.59 -2.78 1.61", "Se -1.64 -2.87 -1.70", "Mo 1.63 -4.75 0.00", "Mo 0.00 -1.78 -0.11", "Se 1.59 -2.77 1.61", "Se 1.64 -2.86 -1.70", "Se -3.20 0.01 1.61", "Se -3.30 0.01 -1.70"], "top_of_the_path": ["Au -0.76 -2.08 -0.98", "Mo 3.55 -2.12 0.09", "Mo 1.61 1.47 -0.07", "Se 3.12 -0.01 1.63", "Se 3.24 -0.03 -1.54", "Mo -1.47 0.93 -0.15", "O 0.17 0.40 0.97", "Se 0.22 0.35 -1.96", "Se -1.59 2.77 1.58", "Se -1.62 2.92 -1.69", "Mo 0.02 3.95 -0.02", "Se 1.61 3.08 1.77", "Se 1.71 3.22 -1.77", "Mo -1.87 -4.92 -0.17", "Se -0.11 -5.67 1.57", "Se -0.01 -5.75 -1.68", "Mo -3.43 -2.04 -0.28", "Se -1.73 -3.00 1.35", "Se -2.31 -3.36 -2.26", "Mo 1.70 -4.85 0.01", "Mo 1.30 -0.96 -0.04", "Se 1.64 -2.86 1.65", "Se 1.73 -2.92 -1.67", "Se -3.12 -0.15 1.46", "Se -3.26 0.00 -1.78"]}, "run_times": ["relaxation with r²SCAN+rVV10 in our DFT code (3 atoms): 7 s on 8 vCPUs (AMD EPYC).", "starting structures, relaxed by the learned potential PET-MAD-S 1.6 (81 atoms): 52 s on 4 vCPUs (AMD EPYC).", "r²SCAN+rVV10 relaxations in our DFT code, with searches for lower electronic states, 15 runs (81 to 82 atoms): 172 to 738 s each on 16 vCPUs (AMD EPYC, Intel Xeon).", "a search for resting places and paths, by the learned potential PET-MAD-S 1.6 (82 atoms): 2,165 s on 8 vCPUs (AMD EPYC).", "r²SCAN+rVV10 climbing elastic band in our DFT code, with a search for lower electronic states at its top, 3 runs (82 atoms): 3,094 to 4,052 s each on 16 vCPUs (AMD EPYC).", "single points in our DFT code, with searches for lower electronic states, by r²SCAN+rVV10, rev-vdW-DF2, RPBE, 7 runs (1 to 82 atoms): 37 to 1,554 s each on 16 vCPUs (AMD EPYC, AMD EPYC 9755).", "HSE06+rVV10 single point in our DFT code, started from r²SCAN+rVV10's, with searches for lower electronic states, 5 runs (1 to 82 atoms): 15 to 77 s each on one H200.", "single points in our DFT code, with searches for lower electronic states, by r²SCAN+rVV10 (81 atoms): 236 s on 16 vCPUs (AMD EPYC).", "r²SCAN+rVV10 relaxation of the solid metal in our DFT code (1 atoms): 9 s on 8 vCPUs (AMD EPYC)."]}